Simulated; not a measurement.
{"formula": "Rb5Cl2F3", "space_group": "C2/m", "property": "spin–orbit splittings at the band edges", "method": {"name": "r²SCAN with spin–orbit coupling", "program": "dft", "known_error": "In our tests on 11 semiconductors with no atom heavier than tellurium, r²SCAN's split-off energies were typically 5% under the measured ones (in Carrier and Wei, arXiv:cond-mat/0403409), while its gaps are usually too narrow, and its spin splittings have had only one test against measurement (Sakano et al., arXiv:1205.3005)."}, "notes": ["The bands, and so the gap, were made self-consistent with spin–orbit coupling, with no atom moved.", "The crystal has an inversion, which with time reversal keeps every level twofold, so no band's spins are split.", "The remaining notes are on the crystal's structure and ground state.", "The gap of a halide in r²SCAN+rVV10 is typically 25 to 35% too narrow, by our tests."], "structure": {"cell": {"a": 14.809, "b": 4.268, "c": 10.551, "beta": 125.22}, "sites": [["Rb", "2a", 0, 0, 0], ["Rb", "4i", 0.0795, 0, 0.4111], ["Rb", "4i", 0.3059, 0, 0.1853], ["Cl", "4i", 0.3282, 0, 0.7311], ["F", "2d", 0, 0.5, 0.5], ["F", "4i", 0.1162, 0, 0.8766]], "relaxed_in": "r²SCAN+rVV10", "starting_structure": "a calculated one from the Alexandria database"}, "values": {"r²SCAN_gap_without_the_coupling_eV": 5.79, "r²SCAN_gap_with_the_coupling_eV": 5.78, "valence_top_at": "Γ", "conduction_bottom_at": "Γ", "valence_spin_splitting_meV": 0, "valence_spin_splitting_coefficient_α_eV_Å": 0, "conduction_spin_splitting_meV": 0, "conduction_spin_splitting_coefficient_α_eV_Å": 0}, "ground_state": {"method": "r²SCAN+rVV10", "program": "dft", "energy_above_hull_meV_per_atom": 25, "magnetic_order": "none"}, "notes_on_the_results": {"notes": ["Without the coupling, neither edge is a threefold level that lies clear of the other bands, so no split-off energy is given."]}, "run_times": {"this_property": ["r²SCAN single point, 2 runs (10 atoms): 7 s (40 k-points) and 21 s (144 k-points) on 4 vCPUs (Intel Xeon).", "r²SCAN single point with band energies (10 atoms, 40 k-points, bands at 86 k-points): 7 s on 16 vCPUs (Intel Xeon).", "r²SCAN single point with band energies (10 atoms, 40 k-points, bands at 5 k-points): 12 s on 4 vCPUs (Intel Xeon).", "r²SCAN+SOC single point with band energies (10 atoms, 40 k-points, with a search for the band edges over many further k-points): 17 s on 16 vCPUs (Intel Xeon).", "Together these used 9.1 vCPU-minutes."]}}